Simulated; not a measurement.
{"formula": "TiNb2Ir", "space_group": "Ama2", "property": "orbital make-up of the electronic states", "method": {"name": "r²SCAN, with Löwdin's projections of the states", "program": "our DFT code", "known_error": "In our tests on 61 crystals, our DFT code and VASP agreed within 0.05 eV on a centre and 1 point on a share nine times in ten, but another choice of orbitals often changes a share by 10 to 60% of itself, and typically moves a centre by 0.1 eV, or by 0.3 for an early metal's d and 0.7 for a metal's p."}, "notes": ["Our DFT code projects the states on free atoms' orbitals, made orthogonal by Löwdin's method, and our own script averages over energy, so counts and shares are approximate.", "A shell's centre is the mean energy of the middle 80% of its filled states, over all its element's atoms, and its marks are the means around their 10% and 90% points. Its count includes its share of the bonds, so a formally empty shell has one too.", "Energies are from the Fermi level, and states are counted down to −12 eV, or −17 for Ti 3d and Nb 4d. A shell may have gaps between its marks, so its centre is a mean and needn't be a level. Weight in a distant band can pull a mark far out, and the centre too.", "Densities of states are of both spins, and are converged to about 5%, except beside narrow peaks and in dips. Those at the Fermi level are averaged over about 0.1 eV, so beside a steep edge they take in its tail.", "The rest of the states lies in shells that aren't named, such as most elements' outer s, or in no orbital, as between the atoms. Most metals' empty p shells aren't projected on, so their neighbours' counts and shares take in part of that weight.", "These states are calculated without spin–orbit coupling, which would split Ir 5d."], "values": {"filled_shells": {"Ti 3d": {"electrons_per_atom": 2.8, "centre_eV": -1.6, "lower_mark_eV": -4.1, "upper_mark_eV": -0.3}, "Nb 4d": {"electrons_per_atom": 4.3, "centre_eV": -2.2, "lower_mark_eV": -4.5, "upper_mark_eV": -0.5}, "Ir 5d": {"electrons_per_atom": 7.8, "centre_eV": -3.39, "lower_mark_eV": -4.4, "upper_mark_eV": -1.6}}, "states_at_the_fermi_level_per_eV_per_atom": 0.71, "mean_states_per_eV_per_atom_in_ranges_from_the_fermi_level": {"−1.5 to 0 eV": 1.14, "−0.3 to 0 eV": 0.66, "0 to 0.3 eV": 0.59, "0 to 1.5 eV": 0.9}, "shares_at_the_fermi_level_percent": {"Nb 4d": 47, "Ti 3d": 27, "Ir 5d": 13, "the rest": 14}, "states_at_the_fermi_level_per_eV_per_atom_of_its_element": {"Ti 3d": 0.76, "Nb 4d": 0.67, "Ir 5d": 0.36}}, "structure": {"cell": {"a": 5.109, "b": 7.193, "c": 7.193}, "sites": [["Ti", "4b", 0.25, 0.1233, 0], ["Nb", "4a", 0, 0, 0.3693], ["Nb", "4b", 0.25, 0.3738, 0.2507], ["Ir", "4b", 0.25, 0.2487, 0.6237]], "relaxed_in": "r²SCAN", "starting_structure": "a calculated one from the Open Quantum Materials Database"}, "ground_state": {"method": "r²SCAN", "program": "our DFT code", "energy_above_hull_meV_per_atom": 0, "magnetic_order": "none"}, "notes_on_the_results": {"notes": ["Within 1.5 eV of the Fermi level the density of states, per eV and atom and averaged over about 0.1 eV, is highest (1.51) at the lower end of that range. Within 1.5 eV of the Fermi level it is lowest (0.44) at +0.30 eV."]}, "run_times": {"this_property": ["Our DFT code, r²SCAN single point with density of states (8 atoms, 7×7×7 k-mesh, 13×13×13 k-mesh for the density of states): 35 s on 16 vCPUs (AMD EPYC)."]}}